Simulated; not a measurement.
{"formula": "Ba3Er2P4S16", "space_group": "Pbcn", "property": "relaxed structure and ground state", "method": {"name": "rVV10", "program": "VASP 6.6.1", "in_general": "The crystal is relaxed with density functional theory in VASP, a plane-wave PAW code, using rVV10, a nonlocal van der Waals functional, with spin. DFT starts from a learned potential's guess (PET-MAD or PET-OMat) where that lies near the starting structure, and from the starting structure too where the guess goes far. A few collinear magnetic orders are tried wherever a moment survives, and the relaxation keeps the starting symmetry unless such an order lowers it. All this is at 0 K, for perfectly ordered crystals, without zero-point energy, spin–orbit coupling or a Hubbard U. VASP gives the energies, forces and stresses, and our own optimiser moves the atoms and the cell, with the stress corrected for the finite cutoff.", "caveats": ["Holding 4f in the core can leave false steps in formation energy against La and Lu, which keep it in the valence. We haven't measured them in rVV10. A frozen 4f shell overstates the lanthanides' contraction. In our r²SCAN tests against measured cells, insulators' volumes were typically 2% too large with Pr or Nd and 1 to 2% too small with Dy to Tm, against 0.5% too large with Y, La or Lu.", "Our PAW files hold the 4f electrons of Er in the core, as those of a trivalent ion, so its 4f moments and levels are left out unless a method treats that shell by name."]}, "notes": ["Er is calculated as trivalent, with its 4f electrons held in the core, so their moment and levels are left out.", "Holding 4f in the core can leave false steps in formation energy against La and Lu, which keep it in the valence. We haven't measured them in rVV10. A frozen 4f shell overstates the lanthanides' contraction. In our r²SCAN tests against measured cells, insulators' volumes were typically 2% too large with Pr or Nd and 1 to 2% too small with Dy to Tm, against 0.5% too large with Y, La or Lu."], "values": {"volume_Å3_per_atom": 24.99, "density_g_per_cm3": 3.68, "formation_energy_eV_per_atom": -1.229, "band_gap_eV": 2.19, "least_direct_gap_eV": 2.2, "magnetic_order_without_4f_moments": "none"}, "structure": {"cell": {"a": 19.196, "b": 10.284, "c": 12.66}, "sites": [["Ba", "4c", 0, 0.1199, 0.25], ["Ba", "8d", 0.2276, 0.2149, 0.6142], ["Er", "8d", 0.0741, 0.3701, 0.888], ["P", "8d", 0.1031, 0.4937, 0.1406], ["P", "8d", 0.1309, 0.0577, 0.9528], ["S", "8d", 0.0151, 0.3859, 0.0987], ["S", "8d", 0.0309, 0.118, 0.9153], ["S", "8d", 0.069, 0.3185, 0.6704], ["S", "8d", 0.1465, 0.0658, 0.1165], ["S", "8d", 0.1498, 0.1236, 0.3946], ["S", "8d", 0.1526, 0.4316, 0.2725], ["S", "8d", 0.1693, 0.497, 0.514], ["S", "8d", 0.193, 0.2059, 0.8871]], "relaxed_in": "rVV10", "starting_structure": "a measured one from the Crystallography Open Database", "before_relaxation": {"space_group": "Pbcn", "cell": {"a": 19.078, "b": 10.241, "c": 12.568}, "sites": [["Ba", "4c", 0, 0.1194, 0.25], ["Ba", "8d", 0.2274, 0.2111, 0.6118], ["Er", "8d", 0.0734, 0.3715, 0.8872], ["P", "8d", 0.1023, 0.4947, 0.1401], ["P", "8d", 0.1311, 0.062, 0.9516], ["S", "8d", 0.0155, 0.3874, 0.0987], ["S", "8d", 0.0315, 0.1196, 0.9151], ["S", "8d", 0.0689, 0.3196, 0.6696], ["S", "8d", 0.1469, 0.0697, 0.1135], ["S", "8d", 0.15, 0.1176, 0.3943], ["S", "8d", 0.1518, 0.4326, 0.2702], ["S", "8d", 0.1676, 0.4948, 0.5137], ["S", "8d", 0.192, 0.2083, 0.8853]]}}, "measured": ["The calculation began from the structure of COD 4000671 (Klawitter et al., Chemistry of Materials, 2005, doi:10.1021/cm051860n)."], "notes_on_the_results": {"notes": ["Relaxed Ba₃Er₂P₄S₁₆: space group Pbcn, 100 atoms in the primitive cell, 24.99 Å³ per atom, 3.68 g/cm³", "Neighbours: Ba1 has 8 S at 3.27 to 3.41 Å. Ba2 has 9 S at 3.25 to 3.52 Å. Er has 8 S at 2.74 to 3.04 Å. P1 and P2 have 4 S at 2.03 to 2.11 Å. S1 and S3 have 1 P at 2.07 to 2.09 Å, 2 Er at 2.81 to 3.04 Å and 1 Ba at 3.30 to 3.35 Å. S2 and S6 have 1 P at 2.03 to 2.07 Å, 1 Er at 2.74 to 2.93 Å and 1 Ba at 3.27 to 3.40 Å. S4 has 1 P at 2.10 Å and 3 Ba (1 at 3.28, 1 at 3.31 and 1 at 3.33 Å). S5 has 1 P at 2.04 Å and 2 Ba at 3.29 and 3.41 Å. S7 and S8 have 1 P at 2.05 to 2.11 Å, 1 Er at 2.78 to 2.84 Å and 2 Ba at 3.25 to 3.52 Å. The shortest Ba–P distance is 3.85 Å.", "Formation energy: −1.229 eV per atom, from bcc Ba (space group Im-3m), hcp Er (space group P6_3/mmc), black P (space group Cmce; measured enthalpies usually start from red P or else from white P, which lies higher) and orthorhombic S₈ (space group Fddd).", "Magnetism: no moments survive from a start with parallel spins. Er's 4f moment is left out, since its 4f electrons are held in the core.", "Band gap (rVV10): 2.19 eV, indirect, from Γ to a point near k = (0.06, 0.32, 0.21). At their nearest, the two edges' k-points lie 0.22 Å⁻¹ apart. The least direct gap is 2.20 eV, at a point near k = (0, 0, 0.17). Here k is in the reciprocal axes of the conventional cell."]}, "run_times": {"this_calculation": ["The learned potential PET-OMat, first guess at the structure, which DFT may not use (100 atoms): 16 s on 4 vCPUs (AMD EPYC).", "VASP, rVV10 single point, 2 runs (100 atoms): 30 min (4 k-points, spin-polarised, light settings) and 32 min (12 k-points) on 32 vCPUs (AMD EPYC).", "The learned potential PET-OMat, finite-difference Hessian to precondition DFT's relaxation (100 atoms): 38 s on 4 vCPUs (AMD EPYC).", "VASP, rVV10 relaxation (100 atoms, 4 k-points, 5 steps): 1.9 h on 32 vCPUs (AMD EPYC).", "VASP, rVV10 single point with band energies (100 atoms, 4 k-points, bands at 65 k-points): 4.2 h on 32 vCPUs (AMD EPYC).", "Together these used 228 vCPU-hours."]}}